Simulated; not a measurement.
{"defect": "a vacancy of N", "passivant": "O", "place": "1.4 Å into the GaN from interface 1, the Ga face, (0001), of GaN under Si₃N₄", "stack": "Si₃N₄ on the polar faces of GaN", "series": ["the passivants of one N vacancy (at N133, a vacancy of N) in a stack of Si₃N₄ on the polar faces of GaN, by the passivant", "O at the N vacancy of GaN in a stack of Si₃N₄ on the polar faces of GaN, by its depth at interface 1, the Ga face, (0001), of GaN under Si₃N₄", "O, at the vacancy that N133 leaves in a stack of Si₃N₄ on the polar faces of Al₀.₂₅Ga₀.₇₅N, and in stacks of the same bonding, by the channel's share of Al"], "model": "The clean cell has 292 atoms and is 11.5 × 11.5 Å in the plane. It repeats 12 Å of GaN and 11 Å of amorphous Si₃N₄, with no vacuum. In the plane the GaN has r²SCAN's lattice constant (a = 3.184 Å). The film is one small network of about 3.0 g/cm³, which stands in for the glass. 10% of its atoms are H, which its band edges and permittivity leave out. Interface 1 has 13 Ga–N bonds to the film. Interface 2 has seven N–Si bonds to the film, with three threefold N atoms left unbonded to it. Both faces' bonding was chosen by counting electrons, to fill every bond and to offset the crystal's polarisation. In r²SCAN the highest filled level, which lies mostly on N in the film, is 0.4 eV over the channel's valence edge. The cell has one twofold N atom, five fourfold N atoms and one fivefold Si atom. The cell is one of 48 networks that were annealed by switching bonds under a model of springs, with 21 H atoms on chosen sorts of site. The learned potential PET-MAD relaxed the lowest, and r²SCAN chose among eight for a low energy, a clean gap, a small field in the channel and a usual density. The cell was aged until 47 anneals and pushes with PET-MAD proposed nothing that r²SCAN put 0.01 eV lower. r²SCAN then relaxed its atoms and its period. A real interface has many local structures, and this is only one.", "method": "Plane-wave PAW DFT in our DFT code, with waves that fade out about a cutoff of 510 eV and end at 561, the one k-point (¼, ¼, ¼) and 0.01 eV of Gaussian smearing. The meta-GGA r²SCAN and the screened hybrid HSE06 each relaxed all the atoms, at a fixed lattice. The learned potential PET-MAD, which knows no charge, relaxed 86 starts of the bare defect and 52 with the passivant, and proposed their forms. Rough neutral single points, and then the relaxed states' orbitals, suggested which charges could be stable with the Fermi level between about 0.0 and 4.8 eV on HSE06's scale below. No charge past ±4 was tried, nor past ±2 in a cell that differs from the clean one only by an O atom or an added H. r²SCAN relaxed the likeliest forms, and any that were built by rule, with the charge +3, +2, +1, 0, −1, −2, −3 or −4 when bare and +1 or 0 with the passivant. In each charge that the bare defect or the passivated one held, it also relaxed any new form among the lowest two that another learned potential found from those forms and 32 or more distortions. For the bare and the passivated defect that search had two rounds, whose starts and forms are counted together, repeats included. The second had more and other distortions, and handed up to twice as many forms to r²SCAN. HSE06 relaxed the lowest of them, and further starts. Each charge's lowest state was then solved again with a free spin and a search for lower electronic states. A charge counts only if it stays at the defect, and its periodic images are removed by this study's own solution of Komsa and Pasquarello's model for layered dielectrics. The single points are only of the charges that HSE06 holds. So small a cell can't show a shallow level. A layer's band edges are calculated apart, in the same functional on a k-mesh, and lined up by the potential at its inner atoms. They are the bulk material's, and lack a thin layer's confinement, though a monolayer's are those of the lone sheet. A crystal's have r²SCAN's shift from spin–orbit coupling, which nothing else has, and a glass's lie in the tails of its bands. No energy has vibrations or temperature.", "known_errors": "Against 10 measured activation energies of H₂'s reaction with dangling bonds and of the H's loss, with zero-point terms, HSE06 was 0.35 eV off on average (16% of their size). That missed our marks, but beat predicting no change between like cases. The others' mean misses were: HISS 0.36 eV (17%), r²SCAN 0.39 eV (18%). At the Si and Ge of a channel, its barriers counted from H₂ in the gas were on average 0.33 eV too low (21%), and its energies to free an H atom 0.48 eV too high (18%). Some of the measured barriers count from H₂ dissolved in the oxide, which could move that first error by 0.1 eV (6%) either way. Those are all in Si, SiGe, SiC or SiO₂, and no other material's, passivant's or step's energy was checked. r²SCAN's anharmonic X–H stretches were on average 2.6% from 12 measured ones, some of them on free surfaces. That failed our check, as it did no better between like cases than predicting no change. Against 10 measured levels of dangling bonds at Si and SiC under SiO₂, HSE06 was 0.58 eV off on average (28% of the gap). That failed our check, as it did no better between like cases than predicting no change. On Si its +1/0 levels were on average 0.31 eV too low (28%), and its 0/−1 levels 0.13 eV too high (12%). On SiC those of a C adatom over a second-layer C, which may not be the measured centre, were 2.01 eV too high (62%). On the hollow site, which was tried afterwards, its +1/0 level was 0.43 eV too low (13%), and its 0/−1 level 0.92 eV too high (28%). Against 46 measured levels of main-group defects in bulk crystals, placed in the middle of such stacks' channels, HSE06 gave a value for 43, and was 0.13 eV off on average (7% of the gap). That missed our marks, but beat predicting no change between like cases. Against 24 measured levels of transition metals placed likewise, HSE06 was 0.18 eV off on average (13% of the gap). That passed our check. Against 9 measured levels in insulators, which are less surely assigned, HSE06 gave a value for 7, and was 0.54 eV off on average (8% of the insulator's calculated gap), mostly too low. That missed our marks, but beat predicting no change between like cases. Against 36 measured valence offsets at insulators, HSE06 was 0.73 eV off on average (36% of their size), mostly too low. That missed our marks, but beat predicting no change between like cases. HSE06's isotropic hyperfine couplings were a median of 22% from 9 measured ones. That missed our marks, but beat predicting no change between like cases. This stack's HSE06 barrier for holes from amorphous Si₃N₄ into GaN, at its (0001) face, is 0.10 eV (23%) over the median of 4 laboratories' measurements, which span 1.6 eV. This stack's HSE06 barrier for holes from GaN into amorphous Si₃N₄, at its (000-1) face, is 0.51 eV (11% of the latter layer's calculated gap) under the median of 2 laboratories' measurements. At the nitride's K centre (a dangling bond on Si with three N behind it), HSE06 had the neutral's spin on that Si, as measured, at 6 of 6 sites, and the measured negative U at 2 of 6 sites (with no value at 1). The mean of its two levels was 1.22 eV too low (27% of the gap). This is no independent check. A 4×4 k-mesh moved r²SCAN's formation energies of seven defects by up to 0.03 eV (about 1%) in a stack on Si that is 12 Å wide, and a Si vacancy's by 0.18 eV (about 5%) in one of 11 Å. The search for forms had one round unless the method says two, and it can miss a lower one, above all in a glass. After one round, a harder search put some charge over 0.1 eV lower in r²SCAN in 18 of 70 random defects, by 0.55 eV on average (19% of those formation energies) and up to 1.3. After two, a third round did so in 8 of 50 others, by 0.47 eV on average (23% of those formation energies) and up to 1.0. A state with fewer than two unpaired electrons had our DFT code's light search for lower electronic states, and its standard one lowered none of 180 such states. In 139 defects, VASP's r²SCAN levels on the same structures differed by 0.02 eV on average (0.8% of the first layer's HSE06 gap). In 73 cases drawn at random, a wider search from another seed found a passivated form over 0.1 eV lower in r²SCAN for 21, by up to 3.44 eV (74% of its binding energy). In 69 cases, VASP's r²SCAN binding energy on the same structures differed by 0.03 eV on average (0.5%).", "notes": ["In HSE06 the valence band of amorphous Si₃N₄ reaches into the gap of GaN, to 0.54 eV, so a level or a Fermi level under that lies in that band.", "With the passivant: At a level outside the gap of GaN, one of the two charges would in time give its carrier to those bands. It stays at the defect here, since this thin cell's gap is wider or its own atoms hold it."], "conventions": "Edges, levels and orbitals count from each functional's own valence edge of GaN, where that layer comes nearest to the bare defect. A built-in field makes that edge vary with depth, which moves any energy that changes the charge. A binding energy is what it takes to remove the passivant, and a reaction energy is negative where passivation gives energy off. An energy at an edge or at mid-gap has the Fermi level there in GaN, and each defect in its lowest held charge. Atoms keep their numbers in the clean stack, added ones follow those, and z runs across the layers. Each near atom is at its periodic image nearest the defect, so a bond may cross the cell's edge. An IAO charge is an atom's charge in our DFT code's intrinsic atomic orbitals.", "band_edges_eV": {"HSE06": {"GaN": {"valence": 0.0, "conduction": 3.21}, "amorphous Si₃N₄": {"valence": 0.54, "conduction": 4.98}}, "HISS": {"GaN": {"valence": 0.0, "conduction": 4.06}, "amorphous Si₃N₄": {"valence": 0.44, "conduction": 5.71}}, "TASK": {"GaN": {"valence": 0.0, "conduction": 3.11}, "amorphous Si₃N₄": {"valence": 0.62, "conduction": 5.13}}, "r²SCAN": {"GaN": {"valence": 0.0, "conduction": 2.36}, "amorphous Si₃N₄": {"valence": 0.6, "conduction": 4.15}}, "G₀W₀ from HSE06, in the bulk crystal, on HSE06's scale, with no like correction to the defect's levels": {"known_error": "G₀W₀'s edges aren't shown to be better than the hybrids'. It has no vertex terms or vibrations, its gap of Si is 1.41 eV, or 26% over the 1.12 measured at room temperature, and a start from r²SCAN made seven crystals' gaps 6 to 15% narrower.", "GaN": {"valence": -0.8, "conduction": 3.11}}}, "binding_energy_eV": {"against a free O atom": {"with both in charge +1": {"HSE06": 7.79, "HISS": 8.08, "r²SCAN": 8.12}, "with both in charge −1": {"HSE06": 6.43, "HISS": 6.92}, "at the valence edge": {"HSE06": 6.9, "HISS": 6.36, "r²SCAN": 8.12}, "at mid-gap": {"HSE06": 7.79, "HISS": 8.08, "r²SCAN": 8.12}, "at the conduction edge": {"HSE06": 7.58, "HISS": 7.24, "r²SCAN": 8.12}}}, "reaction_energy_at_mid-gap_eV": {"exchanging atoms with O₂ molecules": {"HSE06": -5.07, "HISS": -5.55, "r²SCAN": -5.29}, "from H₂O, giving off H₂": {"HSE06": -2.46, "HISS": -2.79, "r²SCAN": -2.81}}, "effect on the gap of GaN": {"bare, it has a deep level in the gap; with the passivant, it has the charge +1 across the gap, as a fixed charge or an ionised donor": ["HSE06", "HISS", "TASK", "r²SCAN"]}, "lowest_held_charges_as_the_Fermi_level_rises_through_that_gap": {"bare": {"HSE06": ["+3", "+1", "0", "−1"], "HISS": ["+3", "+1", "0", "−1"], "TASK": ["+1", "0", "−1"], "r²SCAN": ["+1", "0"]}, "passivated": {"HSE06": ["+1"], "HISS": ["+1"], "TASK": ["+1"], "r²SCAN": ["+1"]}}, "charge_transition_levels_eV": {"bare": {"+3/+2, which are never the lowest together in HSE06": {"HSE06": 0.53, "HISS": 0.94, "TASK": 0.04, "r²SCAN": -0.06}, "+3/+1": {"HSE06": 0.44, "HISS": 0.86, "TASK": -0.08, "r²SCAN": -0.1}, "+2/+1, which are never the lowest together in HSE06": {"HSE06": 0.36, "HISS": 0.78, "TASK": -0.2, "r²SCAN": -0.14}, "+1/0": {"HSE06": 3.02, "HISS": 3.54, "TASK": 2.6, "r²SCAN": 2.36}, "0/−1": {"HSE06": 3.2, "HISS": 3.72, "TASK": 2.79, "r²SCAN": 2.62}}, "passivated": {"+1/−1": {"HSE06": 3.79, "HISS": 4.22, "TASK": 3.47}}}, "agreement_of_the_functionals": {"spread_of_the_binding_energy_at_mid-gap": "0.33 eV, or 4% of HSE06's binding energy", "all_give_the_reaction_with_the_elements_one_sign": true}, "bare_at_mid-gap_in_HSE06": [{"charge": "+1", "net_spin_moment_mu_B": 0, "atoms": [{"atom": "Ga118", "bonds_angstrom": {"N102": 1.932, "N101": 1.938, "N104": 1.939}, "bond_angles_degrees": [109.3, 109.6, 111.1], "iao_charge": 0.65, "iao_charge_in_the_clean_stack": 0.85}, {"atom": "Ga147", "bonds_angstrom": {"N238": 1.904, "N131": 1.925, "N134": 1.932}, "bond_angles_degrees": [104.8, 112.1, 114.0], "iao_charge": 0.66, "iao_charge_in_the_clean_stack": 0.84}, {"atom": "Ga146", "bonds_angstrom": {"N243": 1.911, "N128": 1.919, "N130": 1.941}, "bond_angles_degrees": [107.3, 107.9, 117.5], "iao_charge": 0.71, "iao_charge_in_the_clean_stack": 0.86}, {"atom": "Ga149", "bonds_angstrom": {"N253": 1.868, "N135": 1.902, "N123": 1.912}, "bond_angles_degrees": [108.9, 113.0, 116.9], "iao_charge": 0.76, "iao_charge_in_the_clean_stack": 0.84}], "distances_across_the_defect_angstrom": {"Ga118–Ga147": 3.03, "Ga147–Ga146": 3.06, "Ga118–Ga146": 3.09, "Ga118–Ga149": 3.25, "Ga147–Ga149": 3.25, "Ga146–Ga149": 3.33}, "largest_move_of_a_host_atom_angstrom": {"within 5 Å": 0.14, "beyond": 0.04}, "localised_orbitals": [{"eV": -0.24, "spin": "both", "filling": 1.0, "share_on_the_near_atoms": 0.43, "largest_shares": {"Ga118": 0.07, "Ga147": 0.06, "Ga146": 0.06, "N238": 0.04}}, {"eV": 3.4, "spin": "both", "filling": 0.0, "share_on_the_near_atoms": 0.63, "largest_shares": {"Ga149": 0.17, "Ga146": 0.12, "N135": 0.06, "Ga147": 0.05}}, {"eV": 4.0, "spin": "both", "filling": 0.0, "share_on_the_near_atoms": 0.73, "largest_shares": {"Ga147": 0.21, "Ga146": 0.1, "Ga149": 0.09, "Ga118": 0.07}}, {"eV": 4.21, "spin": "both", "filling": 0.0, "share_on_the_near_atoms": 0.61, "largest_shares": {"Ga118": 0.2, "Ga146": 0.09, "Ga147": 0.06, "N104": 0.04}}], "included_correction_for_periodic_images_eV": 0.11}], "passivated_in_HSE06": [{"charge": "+1", "net_spin_moment_mu_B": 0, "atoms": [{"atom": "O293", "bonds_angstrom": {"Ga118": 1.988, "Ga147": 2.003, "Ga146": 2.02, "Ga149": 2.051}, "bond_angles_degrees": [106.1, 109.5, 109.6, 109.9, 110.5, 111.1], "iao_charge": -0.71}], "new_bonds_angstrom": {"Ga118–O293": 1.99, "Ga146–O293": 2.02, "Ga147–O293": 2.0, "Ga149–O293": 2.05}, "largest_move_of_a_host_atom_angstrom": {"within 5 Å": 0.09, "beyond": 0.03}, "included_correction_for_periodic_images_eV": 0.11, "near_atoms_angstrom": {"O293": [0.0, 0.0, 0.0], "Ga118": [-0.01, -0.02, -1.99], "Ga147": [-1.39, 1.26, 0.69], "Ga146": [-0.49, -1.83, 0.71], "Ga149": [1.84, 0.55, 0.72], "N238": [-1.35, 0.87, 2.54], "N243": [-0.23, -1.6, 2.58], "N104": [1.76, 0.53, -2.46], "N102": [-1.34, 1.25, -2.49], "N253": [1.65, 0.43, 2.59], "Si198": [0.06, 0.03, 3.12], "N101": [-0.46, -1.81, -2.51], "N130": [0.86, -3.02, 0.02], "N134": [-0.9, 3.01, 0.13], "N131": [-3.09, 0.66, 0.04], "N123": [3.07, -0.74, 0.02], "N128": [-2.2, -2.39, 0.07]}}, {"charge": "−1", "net_spin_moment_mu_B": 0, "atoms": [{"atom": "O293", "bonds_angstrom": {"Ga146": 1.86, "Ga118": 1.87, "Ga147": 1.891}, "bond_angles_degrees": [113.4, 115.9, 120.5], "iao_charge": -0.75}, {"atom": "N135", "bonds_angstrom": {"Ga149": 1.843, "Ga150": 1.862, "Ga120": 1.864}, "bond_angles_degrees": [111.7, 115.3, 119.0], "iao_charge": -0.92, "iao_charge_in_the_clean_stack": -0.83}, {"atom": "Ga142", "bonds_angstrom": {"N126": 2.01, "N121": 2.074, "N240": 2.097, "Ga149": 2.404}, "bond_angles_degrees": [92.0, 100.2, 104.6, 108.9, 115.7, 128.1], "iao_charge": 0.5, "iao_charge_in_the_clean_stack": 0.89}], "new_bonds_angstrom": {"Ga118–O293": 1.87, "Ga142–Ga149": 2.4, "Ga146–O293": 1.86, "Ga147–O293": 1.89}, "broken_bonds_angstrom": {"N135–Ga142": 3.16}, "largest_move_of_a_host_atom_angstrom": {"within 5 Å": 1.0, "beyond": 0.34}, "localised_orbitals": [{"eV": 2.28, "spin": "both", "filling": 1.0, "share_on_the_near_atoms": 0.44, "largest_shares": {"N135": 0.24, "Ga142": 0.23, "Ga149": 0.15, "N126": 0.07}}], "included_correction_for_periodic_images_eV": 0.11}], "higher_forms_with_the_passivant": {"charge −1": {"HSE06": [{"eV_higher": 0.32, "net_spin_moment_mu_B": 0, "new_bonds_angstrom": {"Ga118–O293": 1.83, "Ga146–O293": 1.84, "Ga147–Ga149": 2.76, "Ga147–O293": 1.92}}]}}, "charges_tried_and_not_held_with_the_passivant": {"HSE06": {"0": "an electron lay in the stack's own empty states, wholly or in part"}, "r²SCAN": {"0": "an electron lay in the stack's own empty states, wholly or in part"}}, "run_times": ["r²SCAN relaxation in our DFT code, 33 runs (291 to 292 atoms): 60 to 1,066 s each on 16 vCPUs (AMD EPYC, Intel Xeon).", "search of the defect's forms with the learned potential PET-MAD, 4 runs (291 to 292 atoms): 259 to 465 s each on 16 vCPUs (AMD EPYC, Intel Xeon).", "r²SCAN single point with a search for lower states in our DFT code, 6 runs (291 to 292 atoms): 124 to 235 s each on 16 vCPUs (AMD EPYC).", "r²SCAN rough single points on the proposed forms in our DFT code, 10 runs (291 to 292 atoms): 91 to 198 s each on 16 vCPUs (AMD EPYC, Intel Xeon).", "relaxations with a learned potential, and not DFT, 12 runs (291 to 292 atoms): 4 to 13 s each on one shared H100.", "HSE06 relaxation in our DFT code, 4 runs (291 to 292 atoms): 368 to 636 s each on 16 vCPUs (AMD EPYC, Intel Xeon).", "HSE06 single point with a search for lower states in our DFT code (292 atoms): 599 s on 32 vCPUs (AMD EPYC).", "HSE06 relaxation in our DFT code, 2 runs (291 atoms): 644 to 842 s each on 32 vCPUs (Intel Xeon).", "HSE06 relaxation in our DFT code (291 atoms): 27 s on one H200.", "HSE06 single point with a search for lower states in our DFT code, 5 runs (291 atoms): 36 to 47 s each on one H200.", "HISS single point with a search for lower states in our DFT code, 5 runs (291 atoms): 49 to 59 s each on one H200.", "HISS single point with a search for lower states in our DFT code (292 atoms): 620 s on 32 vCPUs (AMD EPYC).", "TASK single point with a search for lower states in our DFT code, 6 runs (291 to 292 atoms): 135 to 681 s each on 16 vCPUs (AMD EPYC, Intel Xeon).", "r²SCAN relaxation in our DFT code, 7 runs (292 atoms): 12 to 24 s each on one H100.", "r²SCAN single point with a search for lower states in our DFT code (292 atoms): 14 s on one H100.", "HSE06 relaxation in our DFT code, 5 runs (292 atoms): 17 to 70 s each on one H100.", "HSE06 single point with a search for lower states in our DFT code, 2 runs (292 atoms): 40 s each on one H100.", "HISS single point with a search for lower states in our DFT code, 2 runs (292 atoms): 60 to 83 s each on one H100.", "TASK single point with a search for lower states in our DFT code, 2 runs (292 atoms): 13 s each on one H100."]}